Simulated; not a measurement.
{"material": "Cmcm CaAg(001) on R-3m As(0001)", "family": "joints between two conductors", "design": {"substrate": "As", "film": "CaAg", "fit": 1}, "method": "One abrupt interface between two stoichiometric slabs in vacuum, at 0 K, with the film strained to the substrate. Indices are on the axes of each space group's standard setting. Each crystal was relaxed beforehand in r²SCAN+rVV10 in VASP. The learned potential PET-MAD ranked its faces and endings, and with D3 chose the arrangement, and but for magnetic metals and some other magnets set the film's thinning and inner displacements and each slab's far face, which DFT holds as they are. r²SCAN+rVV10 in our DFT code (PAW, 480 eV, dipole correction) relaxed up to 6 Å on each side of the interface, and the same atoms of each slab alone, for up to three pairs of endings. The values are those of the pair with the highest work of separation less the cost of its two cuts, which is the potential's less what the bare slabs gain in DFT.", "check_against_measurements": {"summary": "The works were compared with published values for 30 pairs. The 6 pairs of solid elements, whose values rest on estimated surface energies, were 0.27 J/m² off (root mean square), but the 24 of a metal on a carbide, nitride or boride, mostly measured as liquid drops and then raised by 28% (the median by which the solid metals' calculated surface energies exceed their liquids' measured surface tensions), were 1.3 J/m² too high on average, and their differences hardly beat predicting none (1.15 against 1.26 J/m²). The work functions of 41 faces, nearly all of elements, were 0.31 eV off, and 0.11 eV too low on average. Works between other compounds, and the distance, are unchecked. About a fifth of the library was added after this comparison: most of its magnets, ordered alloys and semimetals, every crystal of over 24 atoms, and those with Pr, Nd or a noble gas.", "properties": {"work of separation": {"bar": "missed, with an error in a change of 1.18 J/m², against a bar of 0.45 and 1.44 for predicting no change", "least_change_taken_as_resolved": "1.45 J/m²"}, "contact potential": {"bar": "missed, with an error in a change of 0.41 eV, against a bar of 0.30 and 0.82 for predicting no change", "least_change_taken_as_resolved": "0.45 eV"}}}, "warnings": ["Nothing tests how far the two crystals would react in time, or whether this interface could be grown. Other faces, endings or oxygen contents can give very different values."], "caution": "Some of these results are doubtful; see the notes after them.", "substrate": {"formula": "As", "space_group": "R-3m", "lattice_lengths_A": [3.765, 3.765, 10.711], "face": "(0001)", "cells_in_the_ending": 1, "outer_planes_before_relaxing": "As, As at 1.3 Å", "bare_work_function_eV": 4.42}, "film": {"formula": "CaAg", "space_group": "Cmcm", "lattice_lengths_A": [3.979, 11.276, 4.695], "face": "(001)", "cells_in_the_ending": 1, "outer_planes_before_relaxing": "CaAg, CaAg at 2.3 Å", "on_the_relaxed_bare_face": "each element's outermost atom lies at a depth of 0.0 Å for Ca and 0.1 Å for Ag", "note": "The lattice lengths are the unstrained crystal's, and the bare levels the strained film's.", "bare_work_function_eV": 3.2}, "fit": "5 cells of CaAg(001) on 9 of As(0001), with [010] along [1-210], in 110.5 Å² and 122 atoms; the film is strained by +0.2% and −1.7% in the plane and +0.6% along its normal", "values": {"work_of_separation_J_per_m2": 1.26, "shortest_distance_across_A": 2.71, "contact_potential_eV": -1.22}, "standard_errors": {}, "definitions": {"work_of_separation_J_per_m2": "The energy to part the interface into two relaxed slabs, with the film still strained.", "shortest_distance_across_A": "The shortest distance between an atom of the substrate and one of the film.", "contact_potential_eV": "The film's work function less the substrate's, on the bare faces that join."}, "search": ["the learned potential PET-MAD, with D3's dispersion, relaxed 32 placings, and has a work of separation of 1.37 J/m² for this one", "As ends, before relaxing and in one cell of its face, in As, As at 1.3 Å", "CaAg ends, before relaxing and in one cell of its face, in CaAg, CaAg at 2.3 Å"], "other_endings": [], "bonding": "shortest distance across 2.71 Å (Ag–As, the film's atom first); contacts within 1.17 times their covalent radii and 0.7 Å of both atoms' shortest: Ag–As 6.3 per nm² at 2.71–2.82 Å, Ca–As 13.6 per nm² at 2.87–3.35 Å", "structure": {"cell_A": [[11.296, 0.0, 0.0], [-5.648, 9.783, 0.0], [0.0, 0.0, 38.4]], "symbols": "As As As As As As As As As As As As As As As As As As As As As As As As As As As As As As As As As As As As As As As As As As As As As As As As As As As As As As As As As As As As As As As As As As As As As As As As Ca Ag Ca Ag Ca Ag Ca Ag Ca Ag Ca Ag Ca Ag Ca Ag Ca Ag Ca Ag Ca Ag Ca Ag Ca Ag Ca Ag Ca Ag Ca Ag Ca Ag Ca Ag Ca Ag Ca Ag Ca Ag Ca Ag Ca Ag Ca Ag Ca Ag", "substrate_atoms": 72, "positions_from_the_learned_potential_A": [[3.77, 0.0, 7.34], [1.89, 1.09, 8.63], [0.0, 2.17, 10.93], [3.77, 0.0, 12.21], [1.88, 1.09, 14.5], [-0.02, 2.17, 15.8], [3.77, 0.03, 18.04], [1.86, 1.06, 19.41], [1.89, 3.26, 7.34], [0.0, 4.35, 8.63], [-1.88, 5.44, 10.93], [1.88, 3.26, 12.21], [-0.0, 4.35, 14.5], [-1.88, 5.42, 15.78], [1.78, 3.27, 18.1], [0.04, 4.37, 19.45], [0.0, 6.52, 7.34], [-1.88, 7.61, 8.63], [-3.76, 8.7, 10.93], [-0.0, 6.52, 12.21], [-1.88, 7.61, 14.5], [-3.75, 8.71, 15.79], [0.01, 6.47, 18.15], [-1.95, 7.66, 19.29], [7.54, 0.0, 7.34], [5.65, 1.09, 8.63], [3.77, 2.17, 10.93], [7.53, 0.0, 12.21], [5.65, 1.09, 14.5], [3.76, 2.18, 15.78], [7.61, 0.0, 18.03], [5.74, 1.19, 19.26], [5.65, 3.26, 7.34], [3.77, 4.35, 8.63], [1.88, 5.44, 10.93], [5.65, 3.26, 12.21], [3.77, 4.35, 14.5], [1.88, 5.43, 15.79], [5.64, 3.34, 17.94], [3.71, 4.33, 19.21], [3.77, 6.52, 7.34], [1.89, 7.61, 8.63], [0.0, 8.7, 10.93], [3.77, 6.52, 12.21], [1.88, 7.61, 14.5], [-0.0, 8.7, 15.79], [3.71, 6.51, 17.97], [1.82, 7.69, 19.36], [0.0, 0.0, 7.34], [9.42, 1.09, 8.63], [7.53, 2.17, 10.93], [11.3, 0.0, 12.21], [9.41, 1.09, 14.5], [7.54, 2.19, 15.79], [5.63, 9.7, 18.12], [9.43, 0.75, 19.5], [-1.88, 3.26, 7.34], [7.53, 4.35, 8.63], [5.65, 5.44, 10.93], [9.41, 3.26, 12.21], [7.53, 4.35, 14.5], [5.64, 5.45, 15.79], [7.86, 4.14, 18.84], [7.78, 4.49, 21.25], [-3.76, 6.52, 7.34], [5.65, 7.61, 8.63], [3.77, 8.7, 10.93], [7.53, 6.52, 12.21], [5.65, 7.61, 14.5], [3.77, 8.7, 15.79], [7.57, 6.45, 17.92], [5.71, 7.43, 19.22], [-1.16, 6.38, 31.06], [6.96, 6.38, 31.04], [7.65, 4.42, 28.79], [-0.47, 4.43, 28.79], [-1.23, 6.39, 26.47], [6.89, 6.37, 26.46], [7.66, 4.4, 24.12], [-0.39, 4.4, 24.1], [-1.04, 6.27, 21.72], [6.95, 7.05, 21.72], [4.48, 4.42, 31.06], [1.32, 4.42, 31.04], [2.01, 2.46, 28.79], [5.18, 2.47, 28.79], [4.42, 4.43, 26.47], [1.24, 4.41, 26.46], [2.01, 2.46, 24.07], [5.2, 2.28, 24.05], [4.81, 4.43, 21.9], [1.5, 4.48, 21.74], [-1.16, 2.47, 31.06], [6.96, 2.46, 31.04], [7.65, 0.51, 28.79], [10.83, 0.51, 28.79], [-1.23, 2.48, 26.47], [6.89, 2.46, 26.46], [7.69, 0.48, 24.28], [10.81, 0.52, 24.1], [-1.13, 2.58, 21.58], [6.89, 1.87, 21.74], [4.48, 0.51, 31.06], [1.32, 0.51, 31.04], [-3.64, 8.33, 28.79], [-0.47, 8.34, 28.79], [4.42, 0.52, 26.47], [1.24, 0.5, 26.46], [-3.6, 8.36, 24.3], [-0.48, 8.36, 24.11], [4.12, 0.3, 21.59], [1.14, 0.19, 21.88], [4.48, 8.34, 31.06], [1.32, 8.33, 31.04], [2.01, 6.38, 28.79], [5.18, 6.38, 28.79], [4.42, 8.35, 26.47], [1.24, 8.33, 26.46], [2.01, 6.38, 24.12], [5.22, 6.55, 24.07], [4.14, 8.44, 21.63], [1.12, 8.63, 21.85]], "relaxed_positions_A": [[3.77, 0.0, 7.34], [1.89, 1.09, 8.63], [0.0, 2.17, 10.93], [3.77, 0.0, 12.21], [1.88, 1.09, 14.5], [-0.02, 2.18, 15.79], [3.77, 0.03, 18.07], [1.86, 1.08, 19.44], [1.89, 3.26, 7.34], [0.0, 4.35, 8.63], [-1.88, 5.44, 10.93], [1.88, 3.26, 12.21], [0.0, 4.35, 14.5], [-1.88, 5.43, 15.77], [1.79, 3.28, 18.14], [0.03, 4.35, 19.47], [0.0, 6.52, 7.34], [-1.88, 7.61, 8.63], [-3.76, 8.7, 10.93], [0.0, 6.52, 12.21], [-1.88, 7.61, 14.5], [-3.76, 8.71, 15.79], [0.0, 6.48, 18.2], [-1.95, 7.65, 19.32], [7.54, 0.0, 7.34], [5.65, 1.09, 8.63], [3.77, 2.17, 10.93], [7.53, 0.0, 12.21], [5.65, 1.09, 14.5], [3.75, 2.18, 15.77], [7.61, 0.01, 18.12], [5.74, 1.21, 19.3], [5.65, 3.26, 7.34], [3.77, 4.35, 8.63], [1.88, 5.44, 10.93], [5.65, 3.26, 12.21], [3.77, 4.35, 14.5], [1.88, 5.44, 15.79], [5.69, 3.32, 17.93], [3.77, 4.36, 19.18], [3.77, 6.52, 7.34], [1.89, 7.61, 8.63], [0.0, 8.7, 10.93], [3.77, 6.52, 12.21], [1.88, 7.61, 14.5], [0.0, 8.69, 15.79], [3.74, 6.53, 17.96], [1.82, 7.68, 19.41], [0.0, 0.0, 7.34], [9.42, 1.09, 8.63], [7.53, 2.17, 10.93], [11.3, 0.0, 12.21], [9.41, 1.09, 14.5], [7.53, 2.18, 15.78], [5.64, 9.73, 18.15], [9.46, 0.76, 19.56], [-1.88, 3.26, 7.34], [7.53, 4.35, 8.63], [5.65, 5.44, 10.93], [9.41, 3.26, 12.21], [7.53, 4.35, 14.5], [5.64, 5.46, 15.8], [7.89, 4.15, 18.8], [7.68, 4.51, 21.21], [-3.76, 6.52, 7.34], [5.65, 7.61, 8.63], [3.77, 8.7, 10.93], [7.53, 6.52, 12.21], [5.65, 7.61, 14.5], [3.76, 8.7, 15.78], [7.55, 6.46, 17.92], [5.71, 7.48, 19.23], [-1.22, 6.36, 31.12], [6.91, 6.36, 31.09], [7.6, 4.4, 28.84], [-0.52, 4.41, 28.85], [-1.28, 6.37, 26.52], [6.83, 6.35, 26.52], [7.6, 4.39, 24.13], [-0.42, 4.4, 24.15], [-1.09, 6.25, 21.76], [6.92, 7.07, 21.73], [4.43, 4.41, 31.12], [1.26, 4.4, 31.09], [1.95, 2.45, 28.84], [5.12, 2.45, 28.85], [4.36, 4.42, 26.52], [1.18, 4.4, 26.52], [1.96, 2.45, 24.13], [5.15, 2.26, 24.1], [4.72, 4.41, 21.96], [1.43, 4.44, 21.81], [-1.22, 2.45, 31.12], [6.91, 2.45, 31.09], [7.6, 0.49, 28.84], [10.77, 0.5, 28.85], [-1.28, 2.46, 26.52], [6.83, 2.44, 26.52], [7.63, 0.46, 24.32], [10.78, 0.53, 24.14], [-1.24, 2.6, 21.68], [6.82, 1.88, 21.79], [4.43, 0.49, 31.12], [1.26, 0.49, 31.09], [-3.7, 8.32, 28.84], [-0.52, 8.32, 28.85], [4.36, 0.5, 26.52], [1.18, 0.48, 26.52], [-3.66, 8.37, 24.33], [-0.51, 8.34, 24.14], [4.07, 0.27, 21.63], [1.08, 0.24, 21.9], [4.43, 8.32, 31.12], [1.26, 8.32, 31.09], [1.95, 6.36, 28.84], [5.12, 6.37, 28.85], [4.36, 8.33, 26.52], [1.18, 8.31, 26.52], [1.97, 6.38, 24.17], [5.18, 6.54, 24.11], [4.11, 8.44, 21.69], [1.07, 8.59, 21.87]], "largest_force_eV_per_A": 0.019}, "notes_on_the_results": {"warnings": ["As has few states at its Fermi level, which its faces, strain or doping can therefore move, and it's calculated without spin–orbit coupling.", "The joined cell has rearranged, moving an atom of As in As by 1.9 Å, and another search could end elsewhere.", "The crystals have begun to react or mix, and the values include that. These atoms have lost at least half of their shortest bonds to their own crystal, and are bonded to the other: 1 As of As (from As to Ag)."]}, "run_times": ["structure search with the learned potential PET-MAD and D3 (122 atoms): 196 s on 16 vCPUs (AMD EPYC).", "r²SCAN+rVV10 relaxation of a slab in our DFT code, 2 runs (72 to 122 atoms): 97 to 317 s each on 16 vCPUs (Intel Xeon).", "r²SCAN+rVV10 single point of a slab in our DFT code (122 atoms): 375 s on 60 vCPUs (AMD EPYC).", "r²SCAN+rVV10 single point of a slab in our DFT code (72 atoms): 303 s on 16 vCPUs (Intel Xeon).", "r²SCAN+rVV10 relaxation of a slab in our DFT code (50 atoms): 172 s on 16 vCPUs (Intel Xeon).", "r²SCAN+rVV10 single point of a slab in our DFT code (50 atoms): 702 s on 16 vCPUs (AMD EPYC)."]}